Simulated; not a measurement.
{"formula": "Pa5Zr", "space_group": "C2/m", "property": "electric field gradients and quadrupole couplings", "method": {"name": "r²SCAN", "program": "dft", "known_error": "In our tests on 74 crystals, 83 quadrupole couplings of various elements lay typically 10% from the measured ones, and within 25% four times in five, though small ones can be far off."}, "notes": ["The gradients are for atoms at rest. Vzz is the tensor's principal value of largest size. A coupling is the size of eQVzz/h, for the isotope's tabulated quadrupole moment Q (Stone, IAEA, INDC(NDS)-0833, 2021). A site's number counts its element's sites in the structure's order.", "Spin–orbit coupling is left out, which can move the gradients at and beside Pa. In our tests it moved some heavy elements' by next to nothing, and Bi's in Bi₂Se₃ by over half.", "The remaining notes are on the crystal's structure and ground state.", "Few compounds of Pa have been made, so a missing competing phase is likelier than usual.", "DFT can miss strong correlation in the 5f bands of protactinium, so the real states at the Fermi level may be quite different."], "values": {"sites": {"Pa1": {"Vzz_1e21_V_per_m2": null}, "Pa2": {"Vzz_1e21_V_per_m2": null}, "Pa3": {"Vzz_1e21_V_per_m2": null}, "Zr": {"Vzz_1e21_V_per_m2": 1.85, "asymmetry": 0.15, "Vzz_axis": "at 90° to its shortest bond (to Zr)", "isotope": "91Zr", "quadrupole_coupling_size_MHz": 7.89, "highest_NQR_line_MHz": 2.36}}}, "structure": {"cell": {"a": 12.192, "b": 3.182, "c": 7.889, "beta": 108.41}, "sites": [["Pa", "2a", 0, 0, 0], ["Pa", "4i", 0.3278, 0, 0.6673], ["Pa", "4i", 0.3307, 0, 0.1621], ["Zr", "2c", 0, 0, 0.5]], "relaxed_in": "r²SCAN", "starting_structure": "a calculated one from the Alexandria database"}, "ground_state": {"method": "r²SCAN", "program": "dft", "energy_above_hull_meV_per_atom": 14, "magnetic_order": "none"}, "notes_on_the_results": {"notes": ["In 10²¹ V/m², Vzz comes out as +25.7 (asymmetry 0.56) at Pa1, +28.8 (asymmetry 0.41) at Pa2 and +27.2 (asymmetry 0.78) at Pa3. That isn't given as a value, since the f shell may be partly filled, and this calculation can't be relied on for which of its orbitals are filled."]}, "run_times": {"this_property": ["r²SCAN single point with electric field gradients, 2 runs (6 atoms): 57 s (1,440 k-points) and 3.0 min (3,240 k-points) on 16 vCPUs (Intel Xeon)."]}}